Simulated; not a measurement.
{"formula": "InAs", "crystal": "InAs", "space_group": "F-43m", "property": "how much a point defect lowers the lattice thermal conductivity", "of": {"defect": "Er on In's site", "site": "4a (0, 0, 0)", "charge": 0, "unpaired_electrons": 0, "guest's_distance_from_that_site_in_r²SCAN_Å": 0.01, "masses_amu": {"Er": 167.3, "In": 114.8}, "1e20_per_cm3_as_percent_of_the_atoms": 0.29}, "series": ["Defects on In's site in InAs, at a charge of 0, as scatterers of heat", "Er on In's site in InAs, at each charge, as a scatterer of heat", "Er on In's site in different crystals, at a charge of 0, as a scatterer of heat"], "method": {"programs": "VASP 6.6.1 for the forces, phono3py 4.13 for three-phonon scattering and the Boltzmann equation, FourPhonon 1.3 for four-phonon scattering, and our own scripts for the sum over the three lowest branches, isotope scattering (by Tamura's formula), relaxations, force constants and T-matrix", "steps": ["The defect's spin and starting structure were taken from a separate search of ours in VASP, among several structures. By that search's energies in r²SCAN+rVV10, set against HSE06's band edges, this is its stable charge for Fermi levels from 0 to 0.43 eV above the valence-band top, in a gap of 0.43 eV.", "It was relaxed in r²SCAN in supercells of 64 and 216 sites, and from r²SCAN's structure in HSE06 and in PBEsol in 64, each at that method's own lattice constants. Since one k-point can distort a defect in the small supercell, r²SCAN relaxed it there with 4 symmetric ones, and the force that one alone then leaves was taken out of the other two methods' relaxations. Its distances and stretching constants are given for the large supercell in r²SCAN, and for the small one in the other two.", "In each of those, force constants were calculated for the guest and its first neighbours, and for any far-moved or spin-bearing atoms and their neighbours, by moves of ±0.02 Å, with symmetry used for equivalent atoms. In r²SCAN's small supercell that was done for the nearest 17 atoms, out to about the second neighbours, and every method takes the outer ones' part from there. HSE06 and PBEsol take the change from the small supercell to the large one from r²SCAN. Further out, to about 12 Å, the change in the force constants comes from the defect's strain and the pure crystal's third-order constants.", "Each phonon's rate of scattering is the T-matrix's, which holds to all orders for one defect in an endless crystal (after Mingo and others, 2010). It's averaged over the defect's orientations, multiplied by the concentration, and added to the phonon's other rates. A rate that is given for a frequency is a weighted mean over the phonons within about 12% of it, each scaled to it as the fourth power (or within about 20% and as the square, for the pure crystal's). So near a sharp resonance it can be far from the rate at that very frequency. Mass and bonds interfere, so their separate parts don't add up to the whole. A resonance here is a frequency at which one scattering channel's phase shift rises through an odd multiple of π/2, where that channel scatters as strongly as it can. It may be sharp or very broad, and is counted only if the shift goes on by at least 0.1π before it falls back. The shifts are found with the crystal's spectrum smoothed over about 0.2% of its highest frequency, so a resonance that needs a sharper feature of that spectrum, such as a flat band's edge, isn't counted. In 200 tests on coarser grids of frequencies and wavevectors, 96% gave the same result within 3%. In the others the lowest resonance moved by up to 60%, or was found on only one grid.", "The pure crystal was relaxed in each method, at 0 K and with no thermal expansion. HSE06's was relaxed in r²SCAN with the hybrid's change in the forces and stress added, as found in a supercell of 64 atoms.", "Its harmonic force constants come from moving each atom by ±0.02 Å, in r²SCAN in a supercell of 216 atoms. HSE06's and PBEsol's are those, plus the method's own difference from r²SCAN in 64 atoms. Each supercell has one k-point, away from Γ, and a cutoff of 420 eV. The host's In has its d shell in the PAW core. The dipoles' long-range part has VASP's Born charges in PBEsol, and the electronic permittivity in HSE06 from our DFT code. It's multiplied by 1.01 in HSE06 and 0.86 in PBEsol, as fitted to their distant force constants.", "Its third- and fourth-order constants were fitted to the forces in small, randomly shaken supercells, in r²SCAN and in PBEsol. HSE06 has no fit of its own. It takes r²SCAN's, with the third order multiplied by 1.03, the ratio of the two methods' cubic forces in one shaken supercell.", "The conductivity is the lattice's alone, with three-phonon, four-phonon and natural isotope scattering, and is a mean over directions unless one is named. Relaxation times were summed over a mesh of 29,791 wavevectors, except in the three lowest branches, which our own script summed over 6,000 distinct ones that crowd towards Γ. There the three- and four-phonon rates are interpolated, with the three-phonon ones near Γ calculated on meshes two and four times as fine. For longer waves than were calculated, both are taken to fall as the square of the frequency. What the full solution of the Boltzmann equation adds to the relaxation times' result was taken from a mesh of 9,261 wavevectors, and the tunnelling between branches was added."], "known_error": "This method missed our pass mark against measurements at 300 K. For 11 impurities that give few free carriers, r²SCAN's added thermal resistivity is typically off by a factor of 1.6, either way, where the mark was 1.5. The worst three are off by 2.5 to 3, and the conductivity itself typically by 22%. Of 21 pairs of their samples that differ clearly, 15 are in the right order. A twelfth impurity gave no result. The change in the force constants is cut off beyond the nearest atoms, in every method alike. Against r²SCAN's own forces for a frozen sound wave, on ten dopants, that put the bonds' part of the scattering off by about 10% in the middle of the acoustic band, and by a typical factor of 1.5 (2.7 at worst) at the lowest frequencies tested, either way. Against published calculations of 12 defects, r²SCAN's added resistivity is within 40% for nine. For three shallow dopants it's about two to four times smaller than theirs, which we haven't explained."}, "results": {"r²SCAN": {"mean_conductivity_at_300_K_W_per_m_K": {"pure": 25.3, "1e17 per cm³": 25.3, "1e18 per cm³": 24.9, "1e19 per cm³": 22.2, "1e20 per cm³": 14.8, "1e21 per cm³": 7.74}, "defects_per_cm3_that_lower_it_by": {"a tenth": 7.7e+18, "half": 1.8e+20}, "with_1e20_defects_per_cm3": {"fall_at_300_K_percent": 42, "added_thermal_resistivity_at_300_K_m_K_per_kW": 28, "conductivity_at_300_K_with_part_of_the_scattering_W_per_m_K": {"the change of mass alone": 21.6, "the change of the bonds alone": 15.7}, "other_conductivities_W_per_m_K": {"at 200 K": {"pure": 42.9, "with_defects": 21.1}, "at 400 K": {"pure": 17.5, "with_defects": 11.4}, "at 600 K": {"pure": 10.3, "with_defects": 7.69}, "with boundaries that limit free paths to 20 nm, at 300 K": {"pure": 3.37, "with_defects": 2.81}, "with boundaries that limit free paths to 100 nm, at 300 K": {"pure": 7.73, "with_defects": 5.37}, "with boundaries that limit free paths to 1000 nm, at 300 K": {"pure": 16.4, "with_defects": 9.28}}, "below_which_half_of_the_heat_is_carried_by_relaxation_times_at_300_K": {"frequency_THz": {"pure": 1.1}, "free_path_nm": {"pure": 420}}, "mean_scattering_rates_of_phonons_at_300_K_per_ns": {"0.5 THz": {"by_the_defects": 0.21, "by_their_mass_alone": 0.015, "by_their_bonds_alone": 0.19, "in_the_pure_crystal": 2.8}, "1 THz": {"by_the_defects": 9.5, "by_their_mass_alone": 0.58, "by_their_bonds_alone": 7.2, "in_the_pure_crystal": 5.0}, "1.5 THz": {"by_the_defects": 54, "by_their_mass_alone": 11, "by_their_bonds_alone": 44, "in_the_pure_crystal": 29}, "2 THz": {"by_the_defects": 22, "by_their_mass_alone": 5.4, "by_their_bonds_alone": 19, "in_the_pure_crystal": 100}}}, "lowest_resonance": "none up to 2.8 THz, below which over 90% of the pure crystal's heat is carried", "the_guest's_neighbours": [{"to": "4 As", "distance_Å": 2.74, "stretching_constant_eV_per_Å2": 6.0}], "In's_neighbours_in_the_pure_crystal": [{"to": "4 As", "distance_Å": 2.65, "stretching_constant_eV_per_Å2": 5.2}], "principal_stiffnesses_against_moving_that_atom_alone_eV_per_Å2": {"Er": [9.4, 9.4, 9.4], "In in the pure crystal": [8.2, 8.2, 8.2]}}, "HSE06": {"mean_conductivity_at_300_K_W_per_m_K": {"pure": 28.4, "1e17 per cm³": 28.4, "1e18 per cm³": 27.9, "1e19 per cm³": 24.5, "1e20 per cm³": 16.0, "1e21 per cm³": 8.27}, "defects_per_cm3_that_lower_it_by": {"a tenth": 6.4e+18, "half": 1.6e+20}, "with_1e20_defects_per_cm3": {"fall_at_300_K_percent": 44, "added_thermal_resistivity_at_300_K_m_K_per_kW": 27, "conductivity_at_300_K_with_part_of_the_scattering_W_per_m_K": {"the change of mass alone": 24.2, "the change of the bonds alone": 17.0}, "other_conductivities_W_per_m_K": {"at 200 K": {"pure": 47.7, "with_defects": 22.7}, "at 400 K": {"pure": 19.9, "with_defects": 12.4}, "at 600 K": {"pure": 11.9, "with_defects": 8.45}, "with boundaries that limit free paths to 20 nm, at 300 K": {"pure": 3.5, "with_defects": 2.87}, "with boundaries that limit free paths to 100 nm, at 300 K": {"pure": 8.21, "with_defects": 5.58}, "with boundaries that limit free paths to 1000 nm, at 300 K": {"pure": 18.0, "with_defects": 9.82}}, "below_which_half_of_the_heat_is_carried_by_relaxation_times_at_300_K": {"frequency_THz": {"pure": 1.1}, "free_path_nm": {"pure": 470}}, "mean_scattering_rates_of_phonons_at_300_K_per_ns": {"0.5 THz": {"by_the_defects": 0.2, "by_their_mass_alone": 0.013, "by_their_bonds_alone": 0.18, "in_the_pure_crystal": 2.5}, "1 THz": {"by_the_defects": 7.6, "by_their_mass_alone": 0.44, "by_their_bonds_alone": 5.8, "in_the_pure_crystal": 4.1}, "1.5 THz": {"by_the_defects": 71, "by_their_mass_alone": 10, "by_their_bonds_alone": 53, "in_the_pure_crystal": 23}, "2 THz": {"by_the_defects": 26, "by_their_mass_alone": 6.2, "by_their_bonds_alone": 22, "in_the_pure_crystal": 88}}}, "lowest_resonance": "none up to 2.9 THz, below which over 90% of the pure crystal's heat is carried", "the_guest's_neighbours": [{"to": "4 As", "distance_Å": 2.74, "stretching_constant_eV_per_Å2": 6.1}], "In's_neighbours_in_the_pure_crystal": [{"to": "4 As", "distance_Å": 2.65, "stretching_constant_eV_per_Å2": 5.3}], "principal_stiffnesses_against_moving_that_atom_alone_eV_per_Å2": {"Er": [9.4, 9.4, 9.4], "In in the pure crystal": [8.4, 8.4, 8.4]}}, "PBEsol": {"mean_conductivity_at_300_K_W_per_m_K": {"pure": 21.6, "1e17 per cm³": 21.5, "1e18 per cm³": 21.1, "1e19 per cm³": 18.5, "1e20 per cm³": 12.1, "1e21 per cm³": 6.22}, "defects_per_cm3_that_lower_it_by": {"a tenth": 6.2e+18, "half": 1.6e+20}, "with_1e20_defects_per_cm3": {"fall_at_300_K_percent": 44, "added_thermal_resistivity_at_300_K_m_K_per_kW": 36, "conductivity_at_300_K_with_part_of_the_scattering_W_per_m_K": {"the change of mass alone": 18.6, "the change of the bonds alone": 12.6}, "other_conductivities_W_per_m_K": {"at 200 K": {"pure": 37.1, "with_defects": 17.3}, "at 400 K": {"pure": 14.6, "with_defects": 9.22}, "at 600 K": {"pure": 8.51, "with_defects": 6.19}, "with boundaries that limit free paths to 20 nm, at 300 K": {"pure": 3.21, "with_defects": 2.58}, "with boundaries that limit free paths to 100 nm, at 300 K": {"pure": 7.06, "with_defects": 4.65}, "with boundaries that limit free paths to 1000 nm, at 300 K": {"pure": 14.2, "with_defects": 7.63}}, "below_which_half_of_the_heat_is_carried_by_relaxation_times_at_300_K": {"frequency_THz": {"pure": 1.0}, "free_path_nm": {"pure": 360}}, "mean_scattering_rates_of_phonons_at_300_K_per_ns": {"0.5 THz": {"by_the_defects": 0.4, "by_their_mass_alone": 0.018, "by_their_bonds_alone": 0.37, "in_the_pure_crystal": 3.2}, "1 THz": {"by_the_defects": 30, "by_their_mass_alone": 0.93, "by_their_bonds_alone": 21, "in_the_pure_crystal": 7.5}, "1.5 THz": {"by_the_defects": 49, "by_their_mass_alone": 9.4, "by_their_bonds_alone": 45, "in_the_pure_crystal": 40}, "2 THz": {"by_the_defects": 29, "by_their_mass_alone": 5.6, "by_their_bonds_alone": 23, "in_the_pure_crystal": 110}}}, "lowest_resonance": "none up to 2.6 THz, below which over 90% of the pure crystal's heat is carried", "the_guest's_neighbours": [{"to": "4 As", "distance_Å": 2.72, "stretching_constant_eV_per_Å2": 6.0}], "In's_neighbours_in_the_pure_crystal": [{"to": "4 As", "distance_Å": 2.65, "stretching_constant_eV_per_Å2": 5.2}], "principal_stiffnesses_against_moving_that_atom_alone_eV_per_Å2": {"Er": [9.1, 9.1, 9.1], "In in the pure crystal": [7.9, 7.9, 7.9]}}}, "agreement": "At 300 K, 1e20 of these defects per cm³ lower the mean conductivity by 42% in r²SCAN, 44% in HSE06 and 44% in PBEsol. So the methods roughly agree on the added resistivity, whose largest value is 1.33 times the smallest. Beside that of the In that it replaces, the guest's mean stiffness is 16% higher in r²SCAN, 13% higher in HSE06 and 15% higher in PBEsol. In every method the change of the bonds alone scatters more than that of mass. None of them has a resonance in the range that was searched.", "structure": {"host": {"cell_in_Å": {"r²SCAN": {"a": 6.131}, "HSE06": {"a": 6.109}, "PBEsol": {"a": 6.123}}, "sites_in_r²SCAN": [["In", "4a", 0.0, 0.0, 0.0], ["As", "4c", 0.25, 0.25, 0.25]], "starting_structure": "a measured one from the Crystallography Open Database"}, "the_guest's_place_in_r²SCAN_as_fractions_of_the_cell": [0.001, 0.001, 0.999], "nearby_atoms_in_r²SCAN_in_Å_from_the_guest_with_x_along_a_and_y_in_the_plane_of_a_and_b": [["Er", 0.0, 0.0, 0.0], ["As", 1.58, 1.58, 1.59], ["As", -1.58, -1.58, 1.58], ["As", -1.59, 1.58, -1.58], ["As", 1.58, -1.59, -1.58], ["In", 3.08, 3.08, 0.02], ["In", -0.02, 3.08, -3.08], ["In", 3.08, -0.02, -3.08], ["In", -3.09, -3.09, 0.02], ["In", -3.09, 0.01, -3.08], ["In", 3.08, 0.01, 3.09], ["In", -0.02, -3.09, 3.09], ["In", 3.08, -3.09, -0.01], ["In", 0.01, -3.09, -3.08], ["In", -3.09, 3.09, -0.01], ["In", -3.09, -0.02, 3.09], ["In", 0.01, 3.08, 3.09]]}, "notes": {"on all the methods": ["These values are for this defect alone, spread at random, with no clusters or precipitates. The higher concentrations may be far more than the crystal can dissolve.", "The 4f electrons of Er are held in the core, as many as Er³⁺ has.", "Spin–orbit coupling is left out.", "In r²SCAN, the added resistivity at 1e20 per cm³ changes by 1.9% without the finest mesh of wavevectors, by relaxation times, and by 1.4% if the second neighbours' own force constants come from the strain alone.", "The pure crystal's band gap closes, or nearly so, at Γ in r²SCAN and PBEsol. The supercells' k-points avoid Γ, and have a gap.", "The pure crystal's own force constants and scattering rates were calculated once beforehand, in 125 core-hours, which the runs below leave out."]}, "run_times": ["r²SCAN relaxation in VASP, 3 runs (64 to 216 atoms): 619 to 1,616 s each on 32 vCPUs (AMD EPYC, Intel Xeon).", "r²SCAN relaxation in VASP (64 atoms): 96 s on 16 vCPUs (AMD EPYC).", "r²SCAN force constants in VASP (64 atoms): 701 s on 16 vCPUs (Intel Xeon).", "the change in the force constants, and the supercell's stability, 4 runs: 1 to 2 s each on 4 vCPUs (AMD EPYC, Intel Xeon).", "r²SCAN force constants in VASP, 2 runs (216 atoms): 2,283 to 2,425 s each on 32 vCPUs (AMD EPYC).", "the T-matrix, and the Boltzmann equation in phono3py, 3 runs: 345 to 427 s each on 16 vCPUs (AMD EPYC, Intel Xeon).", "the scattering's phase shifts, for any resonances, 3 runs: 98 to 108 s each on 16 vCPUs (AMD EPYC, Intel Xeon).", "HSE06 relaxation in VASP (64 atoms): 1,405 s on 16 vCPUs (Intel Xeon).", "HSE06 force constants in VASP (64 atoms): 9,140 s on 16 vCPUs (Intel Xeon).", "PBEsol relaxation in VASP, 2 runs (64 atoms): 367 to 386 s each on 16 vCPUs (AMD EPYC).", "PBEsol force constants in VASP (64 atoms): 269 s on 16 vCPUs (AMD EPYC)."]}